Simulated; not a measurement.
{"formula": "BaLuFe4O7", "space_group": "P2_1", "property": "relaxed structure and formation energy", "method": {"name": "r²SCAN+U (U = 2.5 eV on Fe)", "program": "dft", "known_error": "On oxides and halides with a U in our tests, it missed measured formation enthalpies by 0.03 eV per atom and volumes by 1% on average. Its competing phases and elements may have used any of our builds. Put on one zero, their energies agreed within 0.13 meV per atom in nine of ten, but about one magnetic run in fifty ended in another state."}, "notes": ["A learned potential took the relaxation's first steps, and DFT finished it. No distortion of lower symmetry was looked for, except any that an order of spins or orbitals brings, so the crystal may be unstable against one.", "The hull is built from a list of measured and predicted phases of these elements, in the same method. Most of those were relaxed by a learned potential and then loosely by DFT, which in a few left the potential's cell as it was.", "The energies of the metals with a U, and of O₂, F₂ and Cl₂, each have a shift that is fitted to measured formation enthalpies.", "A label such as Fe1 counts that element's sites, in the structure's order.", "The formation energy is relative to bcc Ba, hcp Lu (ferromagnetic in r²SCAN, unlike the real metal; the moments lower that metal by about 25 meV per Lu atom), Fe's fitted energy and O₂'s fitted energy.", "In our tests on oxides, the gap in r²SCAN with a U missed measured ones by 0.5 eV on average, and was about as often too wide as too narrow.", "r²SCAN+U can choose the wrong magnetic order, or give one to a crystal that really has none.", "With a U, an order of the d orbitals can distort a crystal far more than it really does."], "caution": "Some of these results are doubtful; see the notes after them.", "values": {"formation_energy_eV_per_atom": -2.23, "energy_above_hull_meV_per_atom": 33, "band_gap_eV": 1.67, "gap_is_direct": false, "least_direct_gap_eV": 1.78, "density_g_per_cm3": 6.06, "volume_Å3_per_atom": 13.66, "magnetic_order": "ferrimagnetic", "kind_of_order_is_decided_in_this_method": false, "net_moment_μB_per_formula_unit": 1.0, "dimensions_of_bonding": 3, "is_polar": true, "nearest_neighbours_Å": {"Fe–O": 1.88, "Lu–O": 2.19, "Ba–O": 2.72}, "neighbours": {"Ba": "9 O (6 at 2.72 to 2.86 and 3 at 3.34 to 3.43 Å) [2 more O at 3.55 to 3.64 Å]", "Lu": "6 O at 2.19 to 2.28 Å [LuO₆ octahedron, angles 82 to 101°]", "Fe1": "4 O (1 at 1.88, 1 at 1.89 and 2 at 1.90 Å) [FeO₄ tetrahedron, angles 105 to 113°]", "Fe2, Fe3 and Fe4": "4 O at 1.93 to 2.06 Å [FeO₄ tetrahedron, angles 97 to 130°]", "O1, O3 and O5": "2 Fe at 1.88 to 2.04 Å, 1 Lu at 2.20 to 2.28 Å and 2 Ba (1 at 2.82 to 2.86 and 1 at 3.34 to 3.43 Å)", "O2, O6 and O7": "2 Fe at 1.90 to 2.05 Å, 1 Lu at 2.19 to 2.27 Å and 1 Ba at 2.72 to 2.76 Å", "O4": "4 Fe at 1.89 to 2.06 Å"}, "shortest_distances_of_other_pairs_Å": {"Fe–Fe": 2.98, "Ba–Fe": 3.55, "Lu–Fe": 3.56, "Ba–Lu": 3.73}, "lowest_mixture_of_other_formulas": [{"formula": "BaFe2O4", "space_group": "Cmc2_1", "share_of_atoms": 0.538, "formation_energy_eV_per_atom": -2.172, "structure_is_from": "the Materials Project"}, {"formula": "Fe3O4", "space_group": "Imma", "share_of_atoms": 0.202, "formation_energy_eV_per_atom": -1.65, "structure_is_from": "the Materials Project"}, {"formula": "Lu2O3", "space_group": "Ia-3", "share_of_atoms": 0.192, "formation_energy_eV_per_atom": -3.949, "structure_is_from": "the Materials Project"}, {"formula": "Fe", "share_of_atoms": 0.067}], "energy_above_that_mixture_meV_per_atom": 33}, "structure": {"cell": {"a": 6.248, "b": 9.087, "c": 6.257, "beta": 90.95}, "sites": [["Ba", "2a", 0.2313, 0, 0.2643], ["Lu", "2a", 0.2455, 0.7475, 0.7504], ["Fe", "2a", 0.0081, 0.1267, 0.7673], ["Fe", "2a", 0.2478, 0.3734, 0.4973], ["Fe", "2a", 0.2835, 0.3696, 0.9739], ["Fe", "2a", 0.4957, 0.1285, 0.7349], ["O", "2a", 0.0294, 0.7577, 0.4629], ["O", "2a", 0.0419, 0.2241, 0.0353], ["O", "2a", 0.2203, 0.5062, 0.742], ["O", "2a", 0.2377, 0.5046, 0.234], ["O", "2a", 0.2432, 0.9975, 0.7221], ["O", "2a", 0.438, 0.7784, 0.0482], ["O", "2a", 0.4641, 0.2243, 0.4385]], "relaxed_in": "r²SCAN+U (U = 2.5 eV on Fe)", "before_relaxation": {"source": "a calculated one from the Materials Project", "space_group": "I-4", "cell": {"a": 6.415, "c": 9.017}, "sites": [["Ba", "2a", 0, 0, 0], ["Lu", "2c", 0, 0.5, 0.25], ["Fe", "8g", 0.0249, 0.2601, 0.6307], ["O", "2b", 0, 0, 0.5], ["O", "4f", 0, 0.5, 0.0041], ["O", "8g", 0.2037, 0.2182, 0.2295]]}}, "notes_on_the_results": {"notes": ["The crystal's relaxation began in space group I-4 with 13 atoms in the primitive cell, and didn't keep that symmetry.", "Through its 9 O, Ba shares a face with 1 Lu, edges with 3 Lu and 6 Fe, and corners with 6 Ba and 6 Fe. Through its 6 O, Lu shares a face with 1 Ba, edges with 3 Ba, and corners with 12 Fe. Through their 4 O, Fe1 and Fe2 each share edges with 2 Ba, and corners with 1 Ba, 3 Lu and 6 Fe (Fe–O–Fe 100 to 118°). Through their 4 O, Fe3 and Fe4 each share an edge with 1 Ba, and corners with 2 Ba, 3 Lu and 6 Fe (Fe–O–Fe 100 to 118°).", "Another structure of this formula, one from the Materials Project in space group P1, lies 6 meV per atom above the crystal.", "The lowest calculated mixture of competing phases rests on the fitted energy of Fe, with which that metal's compounds are usually off by 0.1 eV for each of its atoms, and seldom by over 0.3. Alloys and other metal-rich compounds of Fe are left out in r²SCAN+U, and one of them might lower the mixture.", "The magnetic order is undecided, since the runs disagree on how the lowest states rank.", "Against the structure on which the magnetic orders were first compared, the lowest one's relaxation strains the crystal by up to 2.7% and shifts atoms by up to 0.19 Å.", "Occupations of the d shells' natural orbitals, out of 1 for each spin, with U = 2.5 eV on Fe: Fe1, majority 1.00 × 2, 0.99 × 3 and minority 0.27, 0.22, 0.21, 0.12 × 2; Fe4, majority 1.00, 0.99 × 3, 0.97 and minority 0.98, 0.14, 0.09, 0.07, 0.06; Fe3, majority 1.00 × 2, 0.99 × 2, 0.98 and minority 0.92, 0.13, 0.11, 0.08, 0.05; Fe2, majority 1.00, 0.99 × 2, 0.98 × 2 and minority 0.98, 0.14, 0.09, 0.07, 0.06.", "The electrons with a U may settle in several states, and this is the lowest that a search found in this cell. The orbitals with a U have less symmetry than the starting structure, and the atoms were free to follow.", "The band gap runs from the top of the valence bands at a point near k = (0.44, 0, 0.29) in the majority spin to the bottom of the conduction bands at the zone-boundary point k = (0.5, 0, −0.5) in the other. At their nearest, the two edges' k-points lie 0.22 Å⁻¹ apart. The least direct gap within one spin lies at a point near k = (0.2, 0.15, −0.01). Here k is in the reciprocal axes of the conventional cell."]}, "run_times": {"relaxation_and_ground_state": ["r²SCAN+U single point, 8 runs (spin-polarised): from 52 s (13 atoms, 4×4×4 k-mesh) to 5.3 min (26 atoms, 24 k-points, light settings) on 4 vCPUs, summing to 24 min.", "r²SCAN+U single point, 2 runs (26 atoms, spin-polarised): 2.2 min (24 k-points, light settings) and 5.0 min (100 k-points) on 16 vCPUs (AMD EPYC).", "r²SCAN+U search for the lowest filling of the orbitals, 3 runs (spin-polarised, light settings): from 1.9 min (26 atoms, 8 k-points) to 3.5 min (13 atoms, 16 k-points) on 4 vCPUs (AMD EPYC), summing to 7.7 min.", "r²SCAN+U single point, 14 runs: from 16 s (13 atoms, 48 k-points, light settings) to 73 s (26 atoms, 24 k-points, spin-polarised, light settings) on 4 vCPUs, summing to 7.6 min.", "r²SCAN+U single point, 11 runs (spin-polarised): from 9 s (26 atoms, 30 k-points, light settings) to 79 s (26 atoms, 100 k-points) on 16 vCPUs (AMD EPYC), summing to 4.2 min.", "r²SCAN+U relaxation, 5 runs (spin-polarised): from 16 s (13 atoms, 48 k-points, 5 steps) to 3.9 min (26 atoms, 24 k-points, 19 steps) on 16 vCPUs (AMD EPYC), summing to 8.2 min.", "r²SCAN+U relaxation, 3 runs (spin-polarised): from 20 min (13 atoms, 5×5×5 k-mesh, 18 steps) to 36 min (26 atoms, 60 k-points, 15 steps) on 16 vCPUs (AMD EPYC), summing to 81 min.", "r²SCAN+U single point with band energies, 3 runs (26 atoms, 100 k-points, spin-polarised): from 61 s (bands at 15 k-points) to 93 s (bands at 60 k-points) on 16 vCPUs (AMD EPYC), summing to 4.1 min.", "Together these used 31 vCPU-hours."]}}